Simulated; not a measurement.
{"kind": "the pinning of a ferroelectric domain wall by a point defect", "material": "AlN", "phase": "wurtzite (P6₃mc), whose non-polar parent has flat hexagonal layers. That phase is assumed, and needn't be the stable one, nor switch in practice", "condition": "a bulk crystal strained across its polar axis, by +2% in both directions, with c relaxed, as in a film", "wall": "180° wall on (21-30), an IDB* with a kink every 2½ cells, whose step moves those kinks", "defect": "Mg in place of Al, with a charge of −1", "site": "at (0.333, 0.667, 0) of the non-polar parent's cell", "method": "Plane-wave PAW DFT at 0 K, with no applied field and no zero-point energy, in our DFT code, whose builds are named with the runs below. The main method is r²SCAN+rVV10, on whose forces the structures were relaxed. The periodic cell has 216 sites and two walls, and is 28 Å long. Its vectors are held at the clean cell's, midway through a step. The defect repeats every 8.4 Å along the wall, one to 82 Å², and every energy is for that area. A uniform background balances its charge, with no correction. Its images make a charged sheet, whose field can attract a wall that is more polarisable than a domain. One wall was put at 8 places, 1.0 Å apart. At each, the defect began on its own site, wherever the switching had carried that, and its diffusion wasn't searched. Deep in a domain the defect lies 8.6 Å or more from either wall. Each time DFT relaxed it, the learned potential PET-MAD then relaxed 11 shaken copies, and DFT tried the lowest other forms that it found, and those from the wall's other places, if any. A wall's stated distance leaves out any slide or lean of under a fifth of a step. At its lowest place, the host's moves and any empty site count from a clean cell whose wall lies only about there, which can shift them by 0.1 Å or more. A climbing elastic band joins each place to the next. It began on the clean wall's path, and on another too where PET-MAD found a lower one from other orders of the moving rows. The values in r²SCAN, PBEsol, LDA and HSE06 are single points on the main method's structures, stretched to each one's own lattice, which tend to agree better than separate relaxations would. Our DFT code's energies are on a shifted 2×2×1 k-mesh, at a cutoff of 540 eV (510 in HSE06). Its search for lower electronic states was on for each of those points, which were closed shells, without spin.", "numerical_checks": "For 55 cases in AlN, GaN and ZnO, a cell of 1.5 or 2 times the area, with longer columns, changed 54 bindings by 0.012 eV on average (7% of their mean size, and 0.15 eV at most, though some under 0.04 eV rose by half or more), and one by 0.22 eV, or 46% (GaN's N vacancy with a charge of +3, which took another form in the wider cell). But the barrier through the defect, less the clean wall's, fell in 46 of the 47 that have one, on average by about 100% of its mean size, and in nine enough to change its sign. For three defects in PbTiO₃, at 2.25 times the area, those two changes were 27% and 87%. For six at HfO₂'s Pbca wall, at twice the area, they were 7% and 104%, and for a charged vacancy the second changed sign. At another of HfO₂'s (010) walls three bindings fell by 8 to 38%, most for a charged vacancy that had held the wall partway through a step. So barriers, and such bindings, hold only for the cell that is named. Other walls of fluorites, and the niobates, hadn't been compared so. In 16 cases VASP's bindings on the same structures differed by 4% on average. Three times as many shaken copies changed none of 15 defects in AlN, HfO₂ and PbTiO₃ by over 1 meV, but shakes can miss a lower form altogether. Only fluorites can have had such starts, and the method says if they did. ", "series": ["The 180° wall on (21-30), an IDB* with a kink every 2½ cells, whose step moves those kinks, in AlN, a bulk crystal strained across its polar axis, by +2% in both directions, with c relaxed, as in a film, with a defect at (0.333, 0.667, 0) of the non-polar parent's cell, in a supercell of 216 sites, changing the defect", "The 180° wall on (21-30), an IDB* with a kink every 2½ cells, whose step moves those kinks, in AlN, with Mg in place of Al, with a charge of −1, at (0.333, 0.667, 0) of the non-polar parent's cell, changing the biaxial strain"], "lab_check": "No measured barrier or binding energy was found, nor any directly measured wall energy, so those are unchecked. The main method met five of six marks on walls' structure and gap, which were set beforehand. At GaN's (10-10) wall one domain's Ga layers lie 7.5 pm along c from the other's N layers, against a measured 8 ± 1 (7% less), and the wall expands by 4.7 pm, against 0 ± 4, which is the miss (1.7% of the planes' spacing; Labat et al., doi:10.1021/acsnano.5b03857). That plane is lower than (11-20), as is seen. The gap there is unchanged within 0.4%, where luminescence suggests a fall of 0.55% (arXiv:1607.04036). That met its mark only barely, so small changes of a gap shouldn't be trusted. In GaN with 31% Sc, the steps between facing columns are 2% larger for the metals, and 15% smaller for N, than those imaged in a film that its authors modelled at that share (arXiv:2312.08645).", "frame": "The wall lies in the xy plane, with the domain A above it and B below, and a step moves it upwards, so that B grows. From the non-polar parent, A's cations are shifted against its anions towards +x, and B's towards −x, and at a 90° wall both towards +z as well. A row is a line of atoms along x.", "meanings": "The binding energy is how far the lowest of the wall's places lies below the defect deep in the domain that it prefers. It's about zero or negative for a defect that repels the wall. The highest climb is the largest rise from any place to a later one as the wall passes, where steps beyond those calculated are taken to have the clean barrier.", "binding_energy_eV": {"r²SCAN+rVV10": 0.099, "r²SCAN": 0.094, "PBEsol": 0.102, "LDA": 0.107, "HSE06": 0.099}, "energy_deep_in_B_less_that_deep_in_A_eV": {"r²SCAN+rVV10": 0.0, "r²SCAN": 0.0, "PBEsol": 0.0, "LDA": -0.001, "HSE06": 0.0}, "clean_wall's_barrier_eV": {"r²SCAN+rVV10": 0.835, "r²SCAN": 0.843, "PBEsol": 0.752, "LDA": 0.779, "HSE06": 0.824}, "barrier_of_the_step_through_the_defect_upwards_and_downwards_eV": {"r²SCAN+rVV10": [0.71, 0.716], "r²SCAN": [0.723, 0.728], "PBEsol": [0.642, 0.648], "LDA": [0.659, 0.665], "HSE06": [0.708, 0.714]}, "highest_climb_to_pass_the_defect_upwards_and_downwards_eV": {"r²SCAN+rVV10": [1.006, 0.935], "r²SCAN": [1.008, 0.937], "PBEsol": [0.922, 0.855], "LDA": [0.954, 0.886], "HSE06": [0.994, 0.923]}, "agreement": "The methods agree on the sign of the defect's binding energy to the wall, and span 12% of the largest value. The methods agree on the sign of the barrier of the step through the defect, as the mean of its two directions, less the clean wall's, and span 13% of the largest value. The methods agree on the sign of the highest climb to pass the defect, in the harder direction, less the clean wall's barrier, and span 6% of the largest value.", "as_the_wall_passes": {"states": ["defect deep in A", "wall 3.5 Å below the defect", "top of band 1", "wall 2.4 Å below the defect", "top of band 2", "wall 1.4 Å below the defect", "top of band 3", "wall 0.3 Å below the defect", "top of band 4", "wall 0.7 Å above the defect", "top of band 5", "wall 1.7 Å above the defect", "top of band 6", "wall 2.8 Å above the defect", "top of band 7", "wall 3.8 Å above the defect", "defect deep in B"], "energies_eV": {"r²SCAN+rVV10": [0.0, -0.025, 0.817, 0.041, 0.827, -0.099, 0.735, -0.045, 0.664, -0.052, 0.871, 0.095, 0.907, 0.059, 0.842, -0.008, 0.0], "r²SCAN": [0.0, -0.025, 0.823, 0.041, 0.84, -0.094, 0.748, -0.04, 0.683, -0.045, 0.884, 0.095, 0.914, 0.059, 0.848, -0.008, 0.0], "PBEsol": [0.0, -0.02, 0.738, 0.039, 0.747, -0.103, 0.65, -0.054, 0.589, -0.06, 0.786, 0.088, 0.82, 0.054, 0.759, -0.006, 0.0], "LDA": [0.0, -0.02, 0.765, 0.039, 0.764, -0.107, 0.672, -0.058, 0.601, -0.064, 0.802, 0.089, 0.847, 0.054, 0.786, -0.006, -0.001], "HSE06": [0.0, -0.023, 0.805, 0.04, 0.821, -0.099, 0.725, -0.045, 0.663, -0.051, 0.865, 0.094, 0.895, 0.057, 0.829, -0.007, 0.0]}}, "in_r²SCAN+rVV10": {"clean_wall_energy_mJ_per_m2": 263, "single_domain": {"lattice_Å": {"a": 3.166, "c": 4.914}, "tensile_stress_GPa": {"a": 9.0, "c": 0.0}, "change_of_polarisation_as_the_wall_passes_by_Berry_phases_µC_per_cm2": 251.0}, "deep_in_A": {"Mg in place of Al": {"distances_to_the_nearest_counter_ions_Å": [2.05, 2.05, 2.05, 2.06, 2.96], "Bader_charge": 1.7}, "furthest_move_of_a_host_atom": "N, by 0.16 Å"}, "deep_in_B": {"Mg in place of Al": {"distances_to_the_nearest_counter_ions_Å": [2.05, 2.05, 2.05, 2.06, 2.96], "Bader_charge": 1.7}, "furthest_move_of_a_host_atom": "N, by 0.16 Å"}, "at_the_lowest_of_the_wall's_places": {"Mg in place of Al": {"distances_to_the_nearest_counter_ions_Å": [2.03, 2.03, 2.05, 2.14, 2.89], "Bader_charge": 1.7}, "furthest_move_of_a_host_atom": "N, by 0.16 Å"}}, "from_the_last_filled_level_to_the_first_empty_one_on_the_k-mesh_deep_in_A_deep_in_B_and_at_the_lowest_place_eV": {"about": "The charged sheet bends the bands across this cell, which can narrow these by 1 eV or more, and in a squat cell its images can widen them. So they're neither the crystal's gap nor a lone defect's level.", "r²SCAN+rVV10": [4.65, 4.65, 4.55], "HSE06": [5.42, 5.42, 5.31], "with_the_walls_and_no_defect": {"r²SCAN+rVV10": 5.22, "HSE06": 5.98}}, "structure_in_r²SCAN+rVV10": {"about": "The atoms within 3.9 Å of the defect at the lowest of the wall's places, in Å from it.", "atoms": ["Mg 0.000 0.000 0.000", "N -0.496 1.934 0.352", "N -0.497 -1.299 1.482", "N 0.014 -0.638 -1.946", "N 2.137 -0.016 -0.046", "Al 1.893 -0.615 -1.813", "N -2.890 0.005 0.009", "Al -2.349 1.811 0.324", "Al -2.351 -1.216 1.379", "Al 2.557 -1.196 1.332", "Al 2.561 1.765 0.300", "Al 0.099 2.397 2.048", "Al 0.096 -0.625 3.099", "Al 0.095 -2.999 1.031", "Al 0.087 3.018 -1.028", "Al -0.539 -2.369 -2.180", "Al -0.553 0.593 -3.187", "Al -2.982 -0.609 -1.801", "N -0.454 1.184 3.445", "N -0.434 -3.577 -0.711", "N -0.014 2.385 -2.857", "N 2.008 2.383 2.050", "N 2.006 -0.609 3.093", "N 2.002 -3.003 1.016", "N 2.019 2.989 -1.056"]}, "run_times": ["r²SCAN+rVV10 relaxation of the unit cell in our DFT code, with starts or steps proposed by the learned potential PET-MAD, and its Berry phases, 2 runs (4 atoms): 26 to 32 s each on 8 vCPUs (AMD EPYC).", "r²SCAN+rVV10 relaxations and elastic bands of a clean wall in our DFT code, with starts or steps proposed by the learned potential PET-MAD (108 atoms): 899 s on 8 vCPUs (AMD EPYC).", "r²SCAN+rVV10 single points in our DFT code, with a search for lower electronic states (108 atoms): 88 s on 8 vCPUs (AMD EPYC).", "r²SCAN+rVV10 relaxations and elastic bands of the clean wall in the defect's cell, in our DFT code, with starts or steps proposed by the learned potential PET-MAD (216 atoms): 2,197 s on 16 vCPUs (AMD EPYC).", "r²SCAN+rVV10 relaxations of the defect with the wall at one place, in our DFT code, with starts or steps proposed by the learned potential PET-MAD, 10 runs (216 atoms): 111 to 278 s each on 16 vCPUs (AMD EPYC, Intel Xeon, Intel Xeon 6975P-C, Intel Xeon Platinum 8488C).", "r²SCAN+rVV10 relaxations in our DFT code, where the defect's forms at the wall's places differed, from each other's: 4 s on 16 vCPUs (AMD EPYC 9R45).", "r²SCAN+rVV10 elastic bands of one step of the wall, in our DFT code, with starts or steps proposed by the learned potential PET-MAD, 7 runs (216 atoms): 500 to 1,249 s each on 16 vCPUs (AMD EPYC, AMD EPYC 9R45, Intel Xeon, Intel Xeon 6975P-C).", "r²SCAN+rVV10 single points in our DFT code, with a search for lower electronic states, 2 runs (216 atoms): 529 to 1,383 s each on 16 vCPUs (Intel Xeon).", "r²SCAN relaxation of the unit cell in our DFT code, with starts or steps proposed by the learned potential PET-MAD, and its Berry phases, 2 runs (4 atoms): 22 to 35 s each on 8 vCPUs (AMD EPYC).", "r²SCAN single points in our DFT code, with a search for lower electronic states, 2 runs (216 atoms): 759 to 1,158 s each on 16 vCPUs (AMD EPYC, Intel Xeon).", "PBEsol relaxation of the unit cell in our DFT code, with starts or steps proposed by the learned potential PET-MAD, and its Berry phases, 2 runs (4 atoms): 20 to 24 s each on 8 vCPUs (AMD EPYC).", "PBEsol single points in our DFT code, with a search for lower electronic states, 2 runs (216 atoms): 374 to 494 s each on 16 vCPUs (Intel Xeon).", "LDA relaxation of the unit cell in our DFT code, with starts or steps proposed by the learned potential PET-MAD, and its Berry phases, 2 runs (4 atoms): 17 to 24 s each on 8 vCPUs (AMD EPYC).", "LDA single points in our DFT code, with a search for lower electronic states, 2 runs (216 atoms): 282 to 719 s each on 16 vCPUs (Intel Xeon, Intel Xeon Platinum 8488C).", "HSE06 relaxation of the unit cell in our DFT code, with starts or steps proposed by the learned potential PET-MAD, 2 runs (4 atoms): 19 to 27 s each on 8 vCPUs (AMD EPYC).", "HSE06 single points in our DFT code, with a search for lower electronic states, 2 runs (216 atoms): 6,564 to 8,345 s each on 16 vCPUs (AMD EPYC, Intel Xeon)."]}